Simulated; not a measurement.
{"formula": "Mn2AlSi", "space_group": "Pmmm", "property": "magnetocrystalline anisotropy and orbital moments", "method": {"name": "r²SCAN with spin–orbit coupling, in the projected form, by second variation, summed by tetrahedra", "program": "dft", "known_error": "On 20 ferromagnetic metals in our tests, given their measured structures and orders, it had the measured easy direction for 16 and the anisotropy constant within a factor of two for 10, but another order can reverse its sign. r²SCAN has no unique form for spins that can tilt. On 60 random magnets with small cells, in the DFT code but with smearing, older PAW data and coarser k-meshes, the spin–orbit part in its multicollinear form, which we trust less, differed from the projected form's by a median of 21%, and had the other sign for 6. In the projected form, second variation came within 10% of self-consistent runs for 56 of the 58 of those that had both."}, "notes": ["These values belong to the calculated collinear order, which may well not be the real one, and another order would have others.", "In the calculated order, spins are opposed in all of the Mn–Mn pairs at 2.60 Å and in none at 2.69 Å. The real crystal's pattern can be another.", "An element's sites are numbered as they come in the structure.", "The remaining notes are on the crystal's structure and ground state.", "r²SCAN can give a metal moments that are too large, or that the real one lacks, and can choose the wrong order."], "caution": "The crystal's structure or ground state is in some doubt; see the notes after the results.", "structure": {"cell": {"a": 2.687, "b": 3.623, "c": 5.332}, "sites": [["Mn", "2q", 0, 0, 0.2562], ["Al", "1f", 0.5, 0.5, 0], ["Si", "1h", 0.5, 0.5, 0.5]], "relaxed_in": "r²SCAN", "starting_structure": "a calculated one from the Alexandria database"}, "values": {"anisotropy_constant_MJ_per_m3": 0.21, "anisotropy_energy_meV_per_magnetic_atom": 0.033, "easy_axis": "b", "hard_axis": "a", "direction_is_clear_of_the_k_point_error": true, "orbital_moments_μB": {"spins along b": {"Mn": 0.016}, "spins along c": {"Mn": 0.02}}}, "ground_state": {"method": "r²SCAN", "program": "dft", "energy_above_hull_meV_per_atom": 51, "magnetic_order": "antiferromagnetic"}, "notes_on_the_results": {"notes": ["Spin–orbit coupling is added to the collinear state by second variation. In r²SCAN the spin moments within atomic spheres are Mn ±3.00 μB.", "The easiest direction is b. Spins along c cost 0.0334 meV per magnetic atom more, and along a, the hardest, 0.0714. The barrier between the first two is K = 0.206 MJ/m³, to within about 0.008 from the k-points and how they are summed.", "In meV per magnetic atom, the energy along c less that along b is made of +0.061 from spin–orbit coupling in second variation with smearing, −0.001 from removing the smearing and −0.026 from the dipolar fields between the atoms (without a sample's shape). Half the change in each element's spin–orbit energy is Mn +0.064, Al −0.001, Si −0.003. That splits what two elements cause together equally between them, and would add up to the first part if second order were exact.", "Orbital moments are means over a site's atoms, projected on orthogonalised (Löwdin) atomic orbitals, in second variation, and positive where parallel to the atom's spin.", "The dipolar part is summed over the spin density of the run without spin–orbit coupling. It leaves out each atom's field on itself, taking an atom to be all the points that lie nearest to it. With touching spheres as the atoms, it would be −0.025 meV per magnetic atom, in place of −0.026.", "In its projected form, r²SCAN sees the spin density only along the direction that is being tested, so a tilt of the spins away from that direction has no exchange field.", "The finest k-mesh has 4,096 points. The directions' energies are summed on it by tetrahedra, which have no smearing but converge more slowly with the k-mesh. The density, the spin and orbital moments and the elements' shares have a Gaussian smearing of 0.1 eV. The PAW data and the cutoff, of 528 eV, are the defaults of the DFT code.", "The anisotropy is for 0 K, and includes the dipolar energy. We haven't tested the orbital moments against measurements. The anisotropy belongs to the distorted crystal, and can be quite different in space group P4/mmm, with which the relaxation began.", "The remaining notes are on the crystal's structure and ground state.", "The crystal's relaxation began in space group P4/mmm with 4 atoms in the primitive cell, and didn't keep that symmetry.", "Another structure of this formula, one built by analogy with a form of Fe₂AlSi, in space group P4/nmm, lies 17 meV per atom below the crystal."]}, "run_times": {"this_property": ["r²SCAN single point (8 atoms, 512 k-points, spin-polarised): 8 s on 4 vCPUs (Intel Xeon).", "NumPy and SciPy, dipolar sum over the spin density: 2 s on 4 vCPUs (Intel Xeon).", "r²SCAN single point with force-theorem magnetic anisotropy, continued from the converged state (8 atoms, 512 k-points, 4,096-point k-mesh for the non-self-consistent bands, spin-polarised): 2.0 min on 4 vCPUs (Intel Xeon).", "Together these used 8.7 vCPU-minutes."]}}